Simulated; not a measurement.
{"formula": "SrNb6O16", "space_group": "Amm2", "property": "electric field gradients and quadrupole couplings", "method": {"name": "r²SCAN", "program": "dft", "known_error": "In our tests on 74 crystals, 83 quadrupole couplings of various elements lay typically 10% from the measured ones, and within 25% four times in five, though small ones can be far off."}, "notes": ["The gradients are for atoms at rest. Vzz is the tensor's principal value of largest size. A coupling is the size of eQVzz/h, for the isotope's tabulated quadrupole moment Q (Stone, IAEA, INDC(NDS)-0833, 2021). A site's number counts its element's sites in the structure's order.", "The remaining notes are on the crystal's structure and ground state.", "The gap in r²SCAN is typically 20 to 30% too narrow, by our tests."], "caution": "Some of these results are doubtful; see the notes after them.", "values": {"sites": {"Sr": {"Vzz_1e21_V_per_m2": 8.11, "asymmetry": 0.37, "isotope": "87Sr", "quadrupole_coupling_size_MHz": 59.8, "highest_NQR_line_MHz": 9.86}, "Nb1": {"Vzz_1e21_V_per_m2": 8.69, "asymmetry": 0.53, "Vzz_axis": "along b", "isotope": "93Nb", "quadrupole_coupling_size_MHz": 67.2, "highest_NQR_line_MHz": 10.9}, "Nb2": {"Vzz_1e21_V_per_m2": -13.8, "asymmetry": 0.32, "Vzz_axis": "along a (towards a neighbouring O)", "isotope": "93Nb", "quadrupole_coupling_size_MHz": 107, "highest_NQR_line_MHz": 17.7}, "Nb3": {"Vzz_1e21_V_per_m2": 9.71, "asymmetry": 0.26, "Vzz_axis": "towards a neighbouring O", "isotope": "93Nb", "quadrupole_coupling_size_MHz": 75.1, "highest_NQR_line_MHz": 12.5}, "Nb4": {"Vzz_1e21_V_per_m2": -12.5, "asymmetry": 0.4, "Vzz_axis": "along a (towards a neighbouring O)", "isotope": "93Nb", "quadrupole_coupling_size_MHz": 96.6, "highest_NQR_line_MHz": 15.9}, "O1": {"Vzz_1e21_V_per_m2": 2.04, "asymmetry": 0.61, "isotope": "17O", "quadrupole_coupling_size_MHz": 1.26, "highest_NQR_line_MHz": 0.356}, "O2": {"Vzz_1e21_V_per_m2": 0.6, "asymmetry": 0.24, "isotope": "17O", "quadrupole_coupling_size_MHz": 0.371, "highest_NQR_line_MHz": 0.11}, "O3": {"Vzz_1e21_V_per_m2": -3.55, "asymmetry": 0.35, "isotope": "17O", "quadrupole_coupling_size_MHz": 2.2, "highest_NQR_line_MHz": 0.644}, "O4": {"Vzz_1e21_V_per_m2": -5.55, "asymmetry": 0.44, "isotope": "17O", "quadrupole_coupling_size_MHz": 3.44, "highest_NQR_line_MHz": 0.995}, "O5": {"Vzz_1e21_V_per_m2": 3.11, "asymmetry": 0.72, "isotope": "17O", "quadrupole_coupling_size_MHz": 1.92, "highest_NQR_line_MHz": 0.533}, "O6": {"Vzz_1e21_V_per_m2": 0.62, "asymmetry": 0.09, "isotope": "17O", "quadrupole_coupling_size_MHz": 0.381, "highest_NQR_line_MHz": 0.114}, "O7": {"Vzz_1e21_V_per_m2": 2.8, "asymmetry": 1.0, "isotope": "17O", "quadrupole_coupling_size_MHz": 1.73, "highest_NQR_line_MHz": 0.459}, "O8": {"Vzz_1e21_V_per_m2": -3.22, "asymmetry": 0.88, "isotope": "17O", "quadrupole_coupling_size_MHz": 1.99, "highest_NQR_line_MHz": 0.537}, "O9": {"Vzz_1e21_V_per_m2": 2.87, "asymmetry": 0.38, "isotope": "17O", "quadrupole_coupling_size_MHz": 1.78, "highest_NQR_line_MHz": 0.519}, "O10": {"Vzz_1e21_V_per_m2": -4.38, "asymmetry": 0.14, "isotope": "17O", "quadrupole_coupling_size_MHz": 2.71, "highest_NQR_line_MHz": 0.81}}}, "structure": {"cell": {"a": 3.862, "b": 10.361, "c": 14.839}, "sites": [["Sr", "2a", 0, 0, -0.0005], ["Nb", "2b", 0.5, 0, 0.1914], ["Nb", "2b", 0.5, 0, 0.4051], ["Nb", "4e", 0.5, 0.1817, 0.8368], ["Nb", "4e", 0.5, 0.1868, 0.5837], ["O", "2a", 0, 0, 0.1747], ["O", "2a", 0, 0, 0.396], ["O", "2b", 0.5, 0, 0.5417], ["O", "2b", 0.5, 0, 0.8864], ["O", "4d", 0, 0.1716, 0.86], ["O", "4d", 0, 0.186, 0.5861], ["O", "4e", 0.5, 0.1242, 0.2879], ["O", "4e", 0.5, 0.1277, 0.0844], ["O", "4e", 0.5, 0.1483, 0.7145], ["O", "4e", 0.5, 0.1926, 0.4451]], "relaxed_in": "r²SCAN", "starting_structure": "a calculated one from the Materials Project"}, "ground_state": {"method": "r²SCAN", "program": "dft", "energy_above_hull_meV_per_atom": 19, "magnetic_order": "none"}, "notes_on_the_results": {"notes": ["By Löwdin's projections, Nb2's d orbitals hold 2.98 electrons, and dxy + dx²−y² − (dxz + dyz)/2 − dz² is −0.08, with z along the axis of Vzz; Nb3's d orbitals hold 2.97 electrons, and dxy + dx²−y² − (dxz + dyz)/2 − dz² is +0.10, with z along the axis of Vzz; Nb4's d orbitals hold 2.96 electrons, and dxy + dx²−y² − (dxz + dyz)/2 − dz² is −0.12, with z along the axis of Vzz. These counts move charge from anions to cations, so they compare only between sites with like neighbours, and to about 0.03 electron. A positive imbalance makes Vzz more positive, but uneven p orbitals, which aren't counted, often outweigh it.", "Where the asymmetry is near 1, Vzz's sign and axis say little."]}, "run_times": {"this_property": ["r²SCAN single point with electric field gradients (23 atoms, 128 k-points): 27 s on 4 vCPUs (AMD EPYC).", "r²SCAN single point (23 atoms, 128 k-points): 35 s on 4 vCPUs (AMD EPYC).", "Together these used 4.1 vCPU-minutes."]}}